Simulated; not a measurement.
{"formula": "ErMn6Ge6", "space_group": "P6/mmm", "property": "Bader charges", "method": {"name": "r²SCAN, with Bader's analysis of the density", "program": "our DFT code", "known_error": "In our tests on ten compounds of lanthanides with 4f in the core, our DFT code's charge on the lanthanide was 0.03 to 0.08 e higher than VASP's, and no other element's differed by more."}, "notes": ["Sites are numbered by element in the order of the structure's list, and are given only where an element's atoms differ by 0.05 e or more.", "A Bader charge is not an oxidation state: in a salt it's usually smaller, and in an alloy it also counts how the atoms share the space.", "Our own script averages the atoms' charges, and gives any maximum of the density on a bond between two like atoms of a non-metal or metalloid to those atoms.", "Electrons between the atoms, as in an electride, count as an atom's unless the density has a maximum there.", "The remaining notes are on the crystal's structure and ground state.", "Er is calculated as trivalent, with its 4f electrons held in the core, so their moment and levels are left out. Its PAW file is pslibrary's, regenerated with an added f projector that was set by agreement with VASP.", "r²SCAN can give a metal moments that are too large, or that the real one lacks, and can choose the wrong order."], "structure": {"cell": {"a": 5.168, "c": 8.126}, "sites": [["Er", "1a", 0, 0, 0], ["Mn", "6i", 0.5, 0, 0.2511], ["Ge", "2c", "1/3", "2/3", 0], ["Ge", "2d", "1/3", "2/3", 0.5], ["Ge", "2e", 0, 0, 0.3437]], "relaxed_in": "r²SCAN", "starting_structure": "a calculated one from the Materials Project"}, "values": {"mean_charges_e": {"Er": 1.54, "Mn": 0.26, "Ge": -0.52}, "charges_of_unlike_sites_e": {"Ge1": -0.81, "Ge2": -0.29, "Ge3": -0.45}, "mean_basin_volumes_Å3": {"Er": 14.4, "Mn": 11.7, "Ge": 17.2}}, "ground_state": {"method": "r²SCAN", "program": "our DFT code", "energy_above_hull_meV_per_atom": 17, "magnetic_order_without_4f_moments": "antiferromagnetic"}, "run_times": {"this_property": ["Our DFT code, r²SCAN single point with Bader charges (26 atoms, 300 k-points, spin-polarised): 48 s on 16 vCPUs (AMD EPYC)."]}}